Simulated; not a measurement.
{"formula": "V2O3", "space_group": "P1", "property": "refractive index and optical absorption", "method": {"name": "r²SCAN+U by independent particles, moved to HSE06's gap, without excitons, local fields, phonons or spin–orbit coupling", "program": "dft", "known_error": "We have no test on magnets, and in our tests on 54 other crystals with direct gaps over 1.2 eV, it missed the refractive index measured below the gap by 3% on average."}, "notes": ["The onsets share the error of HSE06's gap. In our tests on seven magnetic oxides of Ti or V, HSE06's gap was 0.9 to 2.2 eV wider than the measured one.", "The remaining notes are on the crystal's structure and ground state.", "In our tests on oxides, the gap in r²SCAN with a U missed measured ones by 0.5 eV on average, and was about as often too wide as too narrow.", "r²SCAN+U can choose the wrong magnetic order, or give one to a crystal that really has none."], "caution": "Some of these results are doubtful; see the notes after them.", "structure": {"cell": {"a": 3.033, "b": 6.519, "c": 7.662, "alpha": 79.9, "beta": 89.86, "gamma": 76.57}, "sites": [["V", "1a", 0, 0, 0], ["V", "1a", 0.056, 0.8999, 0.6571], ["V", "1a", 0.3322, 0.3486, 0.6134], ["V", "1a", 0.377, 0.2486, 0.2712], ["V", "1a", 0.6352, 0.6873, 0.3154], ["V", "1a", 0.6982, 0.5614, 0.9532], ["O", "1a", 0.1529, 0.7013, 0.4759], ["O", "1a", 0.1603, 0.6262, 0.1341], ["O", "1a", 0.2273, 0.55, 0.7924], ["O", "1a", 0.4767, 0.0561, 0.5143], ["O", "1a", 0.5083, 0.9728, 0.1756], ["O", "1a", 0.568, 0.8711, 0.8594], ["O", "1a", 0.8156, 0.378, 0.4119], ["O", "1a", 0.8587, 0.2773, 0.0956], ["O", "1a", 0.9097, 0.1935, 0.7572]], "relaxed_in": "r²SCAN+U (U = 1 eV on V)", "starting_structure": "a calculated one from the Materials Project"}, "values": {"refractive_index_at_long_wavelengths": 2.34, "electronic_permittivity": 5.46, "refractive_index_at_589_nm": 2.44, "refractive_index_at_589_nm_by_polarisation": {"at 28° from b": 2.4, "at 17° from a": 2.41, "at 19° from c": 2.49}, "birefringence_at_long_wavelengths": 0.071, "birefringence_at_589_nm": 0.086, "abbe_number": 16, "onset_of_direct_absorption_at_1_per_μm_eV": 3.0, "onset_above_band_gap_eV": 0.08, "onset_of_direct_absorption_at_10_per_μm_eV": 3.63, "direct_absorption_at_589_nm_per_μm": 0, "efficiency_of_an_ideal_solar_cell_0.5_μm_thick_by_direct_absorption_percent": 4.6}, "ground_state": {"method": "r²SCAN+U", "program": "dft", "energy_above_hull_meV_per_atom": 65, "magnetic_order": "antiferromagnetic"}, "notes_on_the_results": {"notes": ["Every transition is moved up by 1.47 eV, which makes the least direct gap 2.94 eV, as in HSE06. The band gap in HSE06 is 2.92 eV, and without phonons nothing is absorbed between the two.", "The transition across r²SCAN+U's least direct gap is forbidden or nearly so: its Kane energy 2|p|²/m is under 0.01 eV. No transition at that point up to 3.0 eV higher has a mean Kane energy of 1 eV.", "The polarisations' onsets lie close together: their spread, from where one reaches 1 per μm to where all do, is 0.07 eV.", "Up to 10 eV, the mean ε₂, smoothed by 0.1 eV, has a peak of 8.4 at 8.1 eV.", "Sunlight (AM1.5G) offers 2.3 mA/cm² above the band gap of 2.92 eV, of which a film 500 nm thick on a mirror, with no reflection at its front, absorbs 1.9. With only the radiative loss of a perfect absorber with that gap, a film's efficiency would be 4.6%. That is as uncertain as the absorption near the edge.", "The shift exceeds the gap that it corrects, so the strength of the absorption near the edge is uncertain. Where that absorption is strong, the index is uncertain too, even at long wavelengths. In a magnet one shift for all transitions is crude, and those within an ion's own shell, which colour many such crystals, are missing.", "The remaining notes are on the crystal's structure and ground state.", "The crystal's structure is within 0.1 Å of space group C2.", "The crystal lies 65 meV per atom above another structure of this formula, a measured one (COD 1532125) in space group C2/c."]}, "run_times": {"this_property": ["HSE06 single point with band energies (30 atoms, 24 k-points, bands at 4 k-points, spin-polarised): 72 s on 16 vCPUs (AMD EPYC).", "r²SCAN+U single point with independent-particle optics (30 atoms, 144 k-points, 72-point k-mesh for the optics, 264 bands, k·p interpolation between the k-points, spin-polarised): 3.0 min on 16 vCPUs (AMD EPYC).", "r²SCAN+U single point with independent-particle optics (30 atoms, 144 k-points, 1 k-point for the optics, 97 empty bands, spin-polarised): 5.0 min on 16 vCPUs (AMD EPYC).", "Together these used 2.4 vCPU-hours."]}}